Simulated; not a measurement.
{"formula": "Sr4MgFe2O6S2", "space_group": "P-4m2", "property": "band gap", "method": {"name": "HSE06, without phonons or spin–orbit coupling", "program": "dft", "known_error": "In our tests on 44 magnetic insulators of 3d metals, HSE06 missed the measured gap, mostly an edge of absorption, by 0.7 eV on average, and was usually too wide."}, "notes": ["Whether the gap is direct is judged in the zone of the magnetic cell, which is twice as large as the crystal's primitive cell and folds its bands.", "Excitations within a partly filled d shell can absorb light far below this gap.", "The remaining notes are on the crystal's structure and ground state.", "r²SCAN can choose the wrong magnetic order, or give one to a crystal that really has none."], "caution": "The crystal's structure or ground state is in some doubt; see the notes after the results.", "structure": {"cell": {"a": 3.877, "c": 16.111}, "sites": [["Sr", "2g", 0, 0.5, 0.192], ["Sr", "2g", 0, 0.5, 0.4141], ["Mg", "1a", 0, 0, 0], ["Fe", "2g", 0, 0.5, 0.6849], ["O", "2e", 0, 0, 0.2932], ["O", "2f", 0.5, 0.5, 0.2942], ["O", "2g", 0, 0.5, 0.567], ["S", "2g", 0, 0.5, 0.9037]], "relaxed_in": "r²SCAN", "starting_structure": "a calculated one from the Materials Project"}, "values": {"band_gap_eV": 3.67, "gap_type": "indirect", "least_direct_gap_eV": 3.72}, "ground_state": {"method": "r²SCAN", "program": "dft", "energy_above_hull_meV_per_atom": 84, "band_gap_eV": 1.97, "magnetic_order": "antiferromagnetic"}, "notes_on_the_results": {"notes": ["The remaining notes are on the crystal's structure and ground state.", "Learned potentials relaxed some other structures of this formula and put them higher, and DFT didn't calculate them, so one may still be lower."]}, "run_times": {"this_property": ["HSE06 single point with band energies (30 atoms, 16 k-points, bands at 4 k-points, spin-polarised): 1.7 min on 16 vCPUs (AMD EPYC)."]}}